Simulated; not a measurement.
{"formula": "NaAgMn2Br6", "space_group": "R3", "property": "refractive index and optical absorption", "method": {"name": "r²SCAN+U+rVV10 by independent particles, moved to HSE06's gap, without excitons, local fields, phonons or spin–orbit coupling", "program": "dft", "known_error": "We have no test on magnets, and in our tests on 54 other crystals with direct gaps over 1.2 eV, it missed the refractive index measured below the gap by 3% on average."}, "notes": ["In a magnet one shift for all transitions is crude, and those within an ion's own shell, which colour many such crystals, are missing.", "The onsets share the error of HSE06's gap. We have no test on such magnets, and in our tests on 44 magnetic insulators of 3d metals HSE06 missed the measured gap by 0.7 eV on average.", "The remaining notes are on the crystal's structure and ground state.", "In our tests on five chlorides and bromides, the gap in r²SCAN with a U was up to 1.5 eV too narrow.", "r²SCAN+U+rVV10 can choose the wrong magnetic order, or give one to a crystal that really has none."], "structure": {"cell": {"a": 7.002, "c": 18.548}, "sites": [["Na", "3a", 0, 0, 0], ["Ag", "3a", 0, 0, 0.4924], ["Mn", "3a", 0, 0, 0.1985], ["Mn", "3a", 0, 0, 0.696], ["Br", "9b", 0.0386, 0.339, 0.775], ["Br", "9b", 0.043, 0.7013, 0.2737]], "relaxed_in": "r²SCAN+U+rVV10 (U = 1.7 eV on Mn)", "starting_structure": "a calculated one from the Alexandria database"}, "values": {"refractive_index_at_long_wavelengths": 1.95, "electronic_permittivity": 3.8, "refractive_index_at_589_nm": 2.0, "refractive_index_at_589_nm_by_polarisation": {"across c": 2.01, "along c": 1.99}, "birefringence_at_long_wavelengths": 0.014, "birefringence_at_589_nm": 0.015, "abbe_number": 26, "onset_of_direct_absorption_at_1_per_μm_eV": 4.45, "onset_above_band_gap_eV": 0.47, "onset_of_direct_absorption_at_10_per_μm_eV": 4.79, "direct_absorption_at_589_nm_per_μm": 0, "efficiency_of_an_ideal_solar_cell_0.5_μm_thick_by_direct_absorption_percent": 0.0}, "ground_state": {"method": "r²SCAN+U+rVV10", "program": "dft", "energy_above_hull_meV_per_atom": 44, "magnetic_order": "ferrimagnetic"}, "notes_on_the_results": {"notes": ["Every transition is moved up by 0.77 eV, which makes the least direct gap 4.08 eV, as in HSE06. The band gap in HSE06 is 3.98 eV, and without phonons nothing is absorbed between the two.", "The transition across r²SCAN+U+rVV10's least direct gap, at Γ, is weak: its Kane energy 2|p|²/m is 0.86 eV, as a mean over polarisations (1.3 across c and 0.00 along c). That is summed over the 2 transitions within about 0.03 eV of the lowest. The first transition at that point whose mean Kane energy is 1 eV or more lies 0.64 eV higher.", "Direct absorption that is under 1 per μm, but can still matter in a thick piece, begins at the least direct gap of 4.08 eV.", "Some polarisation reaches 1 per μm at 4.33 eV, and at 4.54 eV all of them do, a spread of 0.20 eV. By axis, it is first reached at 4.33 eV across c and 4.54 eV along c.", "Up to 11 eV, the mean ε₂, smoothed by 0.1 eV, has peaks of 3.9 at 5.9 eV, 5.1 at 7.7 eV and 4.6 at 9.5 eV.", "The remaining notes are on the crystal's structure and ground state.", "Its opposed Mn moments are equal, as in an antiferromagnet, and it counts as ferrimagnetic only because no symmetry relates their sites."]}, "run_times": {"this_property": ["HSE06 single point with band energies (10 atoms, 25 k-points, bands at 4 k-points, spin-polarised): 42 s on 16 vCPUs (Intel Xeon).", "r²SCAN+U+rVV10 single point with independent-particle optics (10 atoms, 162 k-points, 81-point k-mesh for the optics, 108 bands, k·p interpolation between the k-points, spin-polarised): 53 s on 16 vCPUs (Intel Xeon).", "r²SCAN+U+rVV10 single point with independent-particle optics (10 atoms, 162 k-points, 1 k-point for the optics, 31 empty bands, spin-polarised): 45 s on 16 vCPUs (Intel Xeon).", "Together these used 37 vCPU-minutes."]}}